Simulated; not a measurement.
{"formula": "KBaRu2O8", "space_group": "C2/m", "property": "magnetic ground state among collinear orders", "method": {"name": "r²SCAN", "program": "dft", "known_error": "On oxides and halides that come out as metals without a U in our tests, it told rightly whether a magnet has a net moment or is an antiferromagnet in 25 of 44, and gave moments to 32 of 38 that have no magnetic order. Its competing phases and elements may have used any of our builds. Put on one zero, their energies agreed within 0.13 meV per atom in nine of ten, but about one magnetic run in fifty ended in another state."}, "notes": ["The moments are spins alone, and a site's is that within a sphere whose radius is about 0.4 of its atom's shortest bond. That holds only a third to three quarters of a 4d or 5d ion's spin.", "A label such as O1 counts that element's sites, in the structure's order.", "The polarisation is averaged over about 0.1 eV.", "Without a U, r²SCAN can turn an insulating oxide or halide with moments into a metal.", "r²SCAN can give a metal moments that are too large, or that the real one lacks, and can choose the wrong order."], "caution": "Some of these results are doubtful; see the notes after them.", "structure": {"cell": {"a": 10.522, "b": 6.726, "c": 6.679, "beta": 110.34}, "sites": [["K", "2a", 0, 0, 0], ["Ba", "2d", 0, 0.5, 0.5], ["Ru", "4i", 0.2127, 0, 0.69], ["O", "4i", 0.1882, 0, 0.4172], ["O", "4i", 0.3878, 0, 0.8131], ["O", "8j", 0.1344, 0.2061, 0.7575]], "relaxed_in": "r²SCAN", "starting_structure": "a calculated one from the Alexandria database"}, "values": {"magnetic_order": "ferromagnetic", "kind_of_order_is_decided_in_this_method": false, "net_moment_μB_per_formula_unit": 3.0, "magnetisation_T": 0.16, "site_moments_μB": {"Ru": 0.59, "O1": 0.15, "O2": 0.13, "O3": 0.12}, "spin_polarisation_at_fermi_level_percent": 100, "whole_band_gap_of_the_insulating_spin_eV": 3.1, "list_of_orders": [{"order": "parallel spins", "energy_meV_per_magnetic_atom": 0}, {"order": "spins opposed in none of the Ru–Ru pairs at 4.31 Å, none at 4.44 Å and all at 5.18 Å", "energy_meV_per_magnetic_atom": 0.2}, {"order": "spins opposed in none of the Ru–Ru pairs at 4.31 Å, all at 4.44 Å and all at 5.18 Å", "energy_meV_per_magnetic_atom": 8.9}, {"order": "spins opposed in none of the Ru–Ru pairs at 4.31 Å, 3/4 at 4.44 Å and 3/4 at 5.18 Å", "energy_meV_per_magnetic_atom": 10.7}, {"order": "spins opposed in all of the Ru–Ru pairs at 4.31 Å, half at 4.44 Å and half at 5.18 Å", "energy_meV_per_magnetic_atom": 14.0}]}, "ground_state": {"method": "r²SCAN", "program": "dft", "energy_above_hull_meV_per_atom": 66}, "notes_on_the_results": {"notes": ["By their coarse meshes of k-points, the list's energies can be several meV off.", "The magnetic order is undecided, since the lowest states are too close to rank with confidence. One of them has opposed spins and no net moment, and the values are for another.", "This is the lowest state found from 14 collinear starts. The list's distances and energies, per Ru, are from rougher runs with fewer k-points, on the structure relaxed from parallel spins. With the full k-points, and relaxed only where that promised a gain, the best other state lies 0.4 meV per Ru higher. The list leaves out further states, from +11.4 up.", "The ground state's Fermi level lies about 0.2 eV below a gap of about 0.6 eV, with 1 hole between them for every 12 atoms. It is a half-metal, with its gap in the minority spin.", "The ground state leaves out spin–orbit coupling, which is strong on Ru, and can change or remove the moments, and with them the order and any gap."]}}